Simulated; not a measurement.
{"formula": "KCeHg2Br8", "space_group": "P-1", "property": "effective masses", "method": {"name": "r²SCAN+rVV10 without spin–orbit coupling or phonons, as the bare bands' conductivity masses, averaged over each edge's carriers at 300 K", "program": "The DFT code and BoltzTraP2 26.3.1", "known_error": "We have no test on magnets or on bands as narrow as its holes', whose masses depend strongly on the functional, and whose real carriers often hop as small polarons."}, "notes": ["A carrier's mass is the harmonic mean over directions.", "The distance to the next band is the least at one k-point, among the states within 0.1 eV of the edge.", "A density-of-states mass is that of one band with both spins which would hold as many carriers.", "Spin–orbit coupling on its heavy atoms can change the masses markedly.", "The moments are held in their order, which a real crystal may have lost at 300 K. Another order, even of nearly the same energy, can halve or double a heavy mass.", "Values are capped at 50 mₑ. A heavier mass is only rough, and the interpolation's noise can make it far too light.", "Coordinates of k are in the reciprocal axes of the conventional cell.", "The remaining notes are on the crystal's structure and ground state.", "r²SCAN leaves the 4f electron of trivalent Ce at the Fermi level, which can make an insulator a metal. A partly filled 4f shell has several states in r²SCAN, and a calculation can end in one that is up to 0.1 eV per atom above the lowest.", "Beside the open 4f shell of trivalent Ce, Eu or Yb, the gap in r²SCAN+rVV10 usually opens at the 4f levels, and was 4 to 8 times too narrow in our tests on five oxides.", "r²SCAN+rVV10 can choose the wrong magnetic order, or give one to a crystal that really has none."], "caution": "Some of these results are doubtful; see the notes after them.", "structure": {"cell": {"a": 6.783, "b": 7.067, "c": 9.705, "alpha": 112.09, "beta": 91.5, "gamma": 104.48}, "sites": [["K", "1a", 0, 0, 0], ["Ce", "1b", 0, 0, 0.5], ["Hg", "2i", 0.4768, 0.2332, 0.8003], ["Br", "2i", 0.0888, 0.7267, 0.2092], ["Br", "2i", 0.1506, 0.7989, 0.6722], ["Br", "2i", 0.4228, 0.2774, 0.5538], ["Br", "2i", 0.4787, 0.2741, 0.0688]], "relaxed_in": "r²SCAN+rVV10", "starting_structure": "a calculated one from the Alexandria database"}, "values": {"electron_mass_mₑ": 0.65, "electron_masses_by_direction_mₑ": {"at 6° from c": 0.46, "at 5° from a": 0.75, "at 2° from the normal to the ac plane": 0.9}, "electron_mass_within_layers_mₑ": 0.57, "electron_density_of_states_mass_mₑ": 0.58, "effective_density_of_conduction_states_at_300_K_per_cm3": 1.1e+19, "conduction_bottom_at": "Γ", "distance_to_the_next_conduction_band_of_its_spin_eV": 0.28, "distance_to_the_conduction_bottom_of_the_other_spin_eV": 0.01, "hole_mass_mₑ": "over 50", "hole_masses_by_direction_mₑ": {"at 3° from b": "over 50", "at 11° from the normal to the bc plane": "over 50", "at 18° from the normal to the ab plane": "over 50"}, "hole_mass_within_layers_mₑ": "over 50", "hole_density_of_states_mass_mₑ": 19, "effective_density_of_valence_states_at_300_K_per_cm3": 2.1e+21, "valence_top_at": "zone-boundary point k = (0.5, 0, 0)", "distance_to_the_next_valence_band_of_its_spin_eV": 1.72, "distance_to_the_valence_top_of_the_other_spin_eV": 1.73}, "ground_state": {"method": "r²SCAN+rVV10", "program": "dft", "energy_above_hull_meV_per_atom": 77, "magnetic_order": "ferromagnetic", "kind_of_order_is_decided_in_this_method": false}, "notes_on_the_results": {"notes": ["The valence band comes within 0.02 eV of its top at Γ too.", "Holes, whose edge lies at the zone-boundary point k = (0.5, 0, 0): 1600 mₑ at 3° from b, 7700 at 11° from the normal to the bc plane and 8400 at 18° from the normal to the ab plane, with a harmonic mean of 3400. Within the layers the mass runs from 4000 mₑ along [101] to 8100 at 19° from [10−1], with a harmonic mean of 5300. Their band comes within 0.02 eV of that edge at Γ, where the gap counts as direct. Their density-of-states mass, that of one band with both spins which would hold as many carriers as all their valleys do, is 19.1 mₑ. At the edge's own wavevector, the next band of its spin lies 1.79 eV lower. Among the states within 0.1 eV of the edge, that vertical distance falls to about 1.72 eV. The other spin's edge lies about 1.73 eV lower.", "The gap of these bands, 0.75 eV, is well under HSE06's, 3.12, so their edges may be other states than the real ones, or have other shapes.", "The conduction band may be cerium's 4f, which r²SCAN misplaces.", "The remaining notes are on the crystal's structure and ground state.", "The crystal's relaxation moved far from the starting structure.", "The magnetic order is undecided, since the lowest states are too close to rank with confidence."]}, "run_times": {"this_property": ["r²SCAN+rVV10 single point with band energies, 5 runs (12 atoms, 112 k-points, spin-polarised): from 41 s (bands at 320 k-points) to 2.0 min (bands at 204 k-points) on 16 vCPUs, summing to 6.4 min.", "BoltzTraP2, band interpolation and Boltzmann transport (12 atoms, 6 bands, 444 irreducible k-points): 6 s on 4 vCPUs (Intel Xeon).", "Together these used 1.7 vCPU-hours."]}}